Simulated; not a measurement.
{"formula": "K3AcNp2S6", "space_group": "C2/m", "property": "refractive index and optical absorption", "method": {"name": "r²SCAN+rVV10 by independent particles, moved to HSE06's gap, without excitons, local fields, phonons or spin–orbit coupling", "program": "dft", "known_error": "In our test on PbTe, whose gap spin–orbit coupling nearly closes, this method falsely made it a solar cell of 28% efficiency."}, "notes": ["In a magnet one shift for all transitions is crude, and those within an ion's own shell, which colour many such crystals, are missing. With Np, spin–orbit coupling could lower the edge by anything from almost nothing to about 1.2 eV, and no value from this spectrum is corrected for that. If p, d or f levels of Np form a band edge, spin–orbit coupling mixes them, which can brighten a weak or forbidden transition, though not one that parity forbids, and can shrink the spread between polarisations. r²SCAN+rVV10 misplaces the f levels of Np, so the transitions from or to them are unreliable.", "Spin–orbit coupling, which is left out, splits a partly filled f shell, and may change the gap and this spectrum markedly.", "The onsets share the error of HSE06's gap. We have no test on such magnets, and in our tests on four magnetic dioxides of actinides HSE06 missed the measured gap by 0.3 eV on average.", "Coordinates of k are in the reciprocal axes of the conventional cell.", "The remaining notes are on the crystal's structure and ground state.", "A partly filled 5f shell has several states in r²SCAN, and a calculation can end in one that is up to 0.1 eV per atom above the lowest, with another gap and another ranking of the magnetic orders.", "The ground state's moments on neptunium are the spins alone, without the orbital moments that spin–orbit coupling brings. The real moments on neptunium, and their order, may be quite different, or they may vanish.", "r²SCAN puts the filled 5f levels of neptunium too high and the empty ones too low, so the real gap may be much wider than r²SCAN's.", "With spin–orbit coupling a gap in r²SCAN+rVV10 is usually too narrow, so it needn't be nearer the real one than the gap without.", "r²SCAN+rVV10 can choose the wrong magnetic order, or give one to a crystal that really has none."], "caution": "Some of these results are doubtful; see the notes after them.", "values": {"refractive_index_at_long_wavelengths": 2.27, "electronic_permittivity": 5.13, "refractive_index_at_589_nm": 2.68, "refractive_index_at_589_nm_by_polarisation": {"perpendicular to the ab plane": 2.16, "along b": 2.9, "along a": 2.92}, "birefringence_at_long_wavelengths": 0.295, "birefringence_at_589_nm": 0.757, "abbe_number": null, "onset_of_direct_absorption_at_1_per_μm_eV": 1.97, "onset_above_band_gap_eV": 0.27, "onset_of_direct_absorption_at_10_per_μm_eV": 2.35, "direct_absorption_at_589_nm_per_μm": 6.1, "efficiency_of_an_ideal_solar_cell_0.5_μm_thick_by_direct_absorption_percent": 19.3}, "structure": {"cell": {"a": 7.342, "b": 12.718, "c": 7.663, "beta": 108.67}, "sites": [["K", "2a", 0, 0, 0], ["K", "4g", 0, 0.3348, 0], ["Ac", "2d", 0, 0.5, 0.5], ["Np", "4h", 0, 0.1669, 0.5], ["S", "4i", 0.2238, 0, 0.7114], ["S", "8j", 0.2439, 0.3266, 0.711]], "relaxed_in": "r²SCAN+rVV10", "starting_structure": "a calculated one from the Alexandria database"}, "ground_state": {"method": "r²SCAN+rVV10", "program": "dft", "energy_above_hull_meV_per_atom": 6, "magnetic_order": "ferromagnetic", "kind_of_order_is_decided_in_this_method": false}, "notes_on_the_results": {"notes": ["Spin–orbit coupling takes much of r²SCAN+rVV10's gap, so this spectrum, which lacks it, may be far from the real one.", "Every transition is moved up by 0.94 eV, which makes the least direct gap 1.97 eV, as in HSE06. The band gap in HSE06 is 1.70 eV, and without phonons nothing is absorbed between the two.", "The transition across r²SCAN+rVV10's least direct gap, at the zone-boundary point k = (0, 1, 0), is weak: its Kane energy 2|p|²/m is 0.74 eV, as a mean over polarisations. The first transition at that point whose mean Kane energy is 1 eV or more lies 2.28 eV higher.", "Some polarisation reaches 1 per μm at 1.97 eV, and at 2.45 eV all of them do, a spread of 0.48 eV. The first polarisation lies along b and the last perpendicular to the ab plane, 90° apart.", "Up to 9 eV, the mean ε₂, smoothed by 0.1 eV, has peaks of 3.0 at 2.6 eV, 2.5 at 3.2 eV, 4.8 at 5.9 eV and 6.4 at 8.2 eV.", "Light of 589 nm lies above the direct gap, so the index there is the real part of a complex one, which we haven't tested and which can change fast with the wavelength. The mean index doesn't rise from 656 nm to 486, where it is 2.56 and 2.53, so it has no Abbe number.", "Sunlight (AM1.5G) offers 22.4 mA/cm² above the band gap of 1.70 eV, of which a film 500 nm thick on a mirror, with no reflection at its front, absorbs 15.1 by direct transitions. With only the radiative loss of a perfect absorber with that gap, a film's efficiency would be 19.3%.", "The remaining notes are on the crystal's structure and ground state.", "The magnetic order is undecided, since the lowest states are too close to rank with confidence.", "The gap depends on the order: in r²SCAN+rVV10 and on the same k-points, another state, with opposed spins and no net moment, has a gap that is 0.13 eV wider."]}, "run_times": {"this_property": ["HSE06 single point with band energies, 2 runs (12 atoms, 3×3×3 k-mesh, bands at 5 k-points, spin-polarised): 4.2 to 5.8 min each on 32 vCPUs (Intel Xeon).", "PBEsol+U single point, 2 runs (12 atoms, 8 k-points, spin-polarised): 21 s to 2.8 min each on 4 vCPUs (Intel Xeon).", "PBEsol+U search for the lowest filling of the orbitals (12 atoms, 8 k-points, spin-polarised, light settings): 2.6 min on 4 vCPUs (Intel Xeon).", "r²SCAN+rVV10 single point with independent-particle optics, 2 runs (12 atoms, 120 k-points, spin-polarised): 87 s (1 k-point for the optics, 55 empty bands) and 11 min (97 empty bands, k·p interpolation between the k-points) on 16 vCPUs (Intel Xeon).", "Together these used 9.1 vCPU-hours."]}}